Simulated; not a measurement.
{"material": "P4/mmm NbRu(111) on I4/mmm ZrH₂(101)", "family": "joints between two conductors", "design": {"substrate": "ZrH2", "film": "NbRu", "fit": 1}, "method": "One abrupt interface between two stoichiometric slabs in vacuum, at 0 K, with the film strained to the substrate. Indices are on the axes of each space group's standard setting. Each crystal was relaxed beforehand in r²SCAN+rVV10 in VASP. The learned potential PET-MAD ranked its faces and endings, and with D3 chose the arrangement, and but for magnetic metals and some other magnets set the film's thinning and inner displacements and each slab's far face, which DFT holds as they are. r²SCAN+rVV10 in our DFT code (PAW, 480 eV, dipole correction) relaxed up to 6 Å on each side of the interface, and the same atoms of each slab alone, for up to three pairs of endings. The values are those of the pair with the highest work of separation less the cost of its two cuts, which is the potential's less what the bare slabs gain in DFT.", "check_against_measurements": {"summary": "The works were compared with published values for 30 pairs. The 6 pairs of solid elements, whose values rest on estimated surface energies, were 0.27 J/m² off (root mean square), but the 24 of a metal on a carbide, nitride or boride, mostly measured as liquid drops and then raised by 28% (the median by which the solid metals' calculated surface energies exceed their liquids' measured surface tensions), were 1.3 J/m² too high on average, and their differences hardly beat predicting none (1.15 against 1.26 J/m²). The work functions of 41 faces, nearly all of elements, were 0.31 eV off, and 0.11 eV too low on average. Works between other compounds, and the distance, are unchecked. About a fifth of the library was added after this comparison: most of its magnets, ordered alloys and semimetals, every crystal of over 24 atoms, and those with Pr, Nd or a noble gas.", "properties": {"work of separation": {"bar": "missed, with an error in a change of 1.18 J/m², against a bar of 0.45 and 1.44 for predicting no change", "least_change_taken_as_resolved": "1.45 J/m²"}, "contact potential": {"bar": "missed, with an error in a change of 0.41 eV, against a bar of 0.30 and 0.82 for predicting no change", "least_change_taken_as_resolved": "0.45 eV"}}}, "warnings": ["Nothing tests how far the two crystals would react in time, or whether this interface could be grown. Other faces, endings or oxygen contents can give very different values."], "substrate": {"formula": "ZrH2", "space_group": "I4/mmm", "lattice_lengths_A": [3.508, 3.508, 4.443], "face": "(101)", "cells_in_the_ending": 1, "outer_planes_before_relaxing": "H, Zr at 0.7 Å, H at 1.4 Å, H at 2.8 Å", "on_the_relaxed_bare_face": "each element's outermost atom lies at a depth of 0.0 Å for H and 0.9 Å for Zr", "bare_work_function_eV": 3.81}, "film": {"formula": "NbRu", "space_group": "P4/mmm", "lattice_lengths_A": [3.039, 3.039, 3.399], "face": "(111)", "cells_in_the_ending": 1, "outer_planes_before_relaxing": "Ru, Nb at 0.9 Å, Ru at 1.8 Å, Nb at 2.7 Å", "on_the_relaxed_bare_face": "each element's outermost atom lies at a depth of 0.0 Å for Ru and 0.5 Å for Nb", "note": "The lattice lengths are the unstrained crystal's, and the bare levels the strained film's.", "bare_work_function_eV": 4.41}, "fit": "4 cells of NbRu(111) on 7 of ZrH₂(101), with [1-10] along [31-3], in 69.5 Å² and 140 atoms; the film is strained by +1.7% and −1.1% in the plane and −0.2% along its normal", "values": {"work_of_separation_J_per_m2": 3.35, "shortest_distance_across_A": 1.82, "contact_potential_eV": 0.59}, "standard_errors": {}, "definitions": {"work_of_separation_J_per_m2": "The energy to part the interface into two relaxed slabs, with the film still strained.", "shortest_distance_across_A": "The shortest distance between an atom of the substrate and one of the film.", "contact_potential_eV": "The film's work function less the substrate's, on the bare faces that join."}, "search": ["the learned potential PET-MAD, with D3's dispersion, relaxed 32 placings of 2 pairs of endings, and has a work of separation of 3.25 J/m² for this one", "ZrH₂ ends, before relaxing and in one cell of its face, in H, Zr at 0.7 Å, H at 1.4 Å, H at 2.8 Å", "NbRu ends, before relaxing and in one cell of its face, in Ru, Nb at 0.9 Å, Ru at 1.8 Å, Nb at 2.7 Å"], "other_endings": ["in the same DFT with NbRu ending in Nb, Ru at 0.9 Å, Nb at 1.8 Å, Ru at 2.7 Å, which ranks 1.00 J/m² behind: contact potential −0.54 eV and work of separation 2.40 J/m², with a bare work function of 3.27 eV for NbRu and Nb–H nearest across (its joined cell's furthest atom, of Nb, moved 0.40 Å)"], "bonding": "shortest distance across 1.82 Å (Ru–H, the film's atom first); contacts within 1.17 times their covalent radii and 0.7 Å of both atoms' shortest: Ru–H 4.3 per nm² at 1.82–1.85 Å, Nb–H 4.3 per nm² at 2.06–2.11 Å, Ru–Zr 4.3 per nm² at 2.76–3.02 Å, Nb–Zr 1.4 per nm² at 2.97 Å", "structure": {"cell_A": [[-8.142, 2.982, 0.0], [1.117, -8.946, 0.0], [0.0, 0.0, 35.84]], "symbols": "H Zr H H Zr H H Zr H H Zr H H Zr H H Zr H H Zr H H Zr H H Zr H H Zr H H Zr H H Zr H H Zr H H Zr H H Zr H H Zr H H Zr H H Zr H H Zr H H Zr H H Zr H H Zr H H Zr H H Zr H H Zr H H Zr H H Zr H H Zr H Nb Ru Nb Ru Nb Ru Nb Ru Nb Ru Nb Ru Nb Ru Nb Ru Nb Ru Nb Ru Nb Ru Nb Ru Nb Ru Nb Ru Nb Ru Nb Ru Nb Ru Nb Ru Nb Ru Nb Ru Nb Ru Nb Ru Nb Ru Nb Ru Nb Ru Nb Ru Nb Ru Nb Ru", "substrate_atoms": 84, "positions_from_the_learned_potential_A": [[-2.77, -4.48, 6.55], [-4.4, -3.47, 7.42], [-1.27, -5.41, 8.08], [-4.62, -3.33, 9.45], [-1.49, -5.27, 10.2], [-3.15, -4.24, 10.89], [-1.65, -5.16, 12.28], [-3.28, -4.14, 13.02], [-4.93, -3.11, 13.74], [-3.35, -4.06, 15.12], [-3.63, -6.04, 15.83], [-1.89, -5.27, 16.52], [-4.25, -1.49, 6.55], [-5.88, -0.49, 7.42], [-2.75, -2.43, 8.08], [-6.11, -0.35, 9.45], [-2.97, -2.29, 10.2], [-4.63, -1.26, 10.89], [-3.13, -2.21, 12.29], [-4.78, -1.18, 12.95], [-6.43, -0.14, 13.65], [-4.82, -1.1, 15.03], [-4.98, -2.99, 15.94], [-3.18, -1.95, 16.52], [-5.73, 1.49, 6.55], [-7.36, 2.5, 7.42], [-4.23, 0.55, 8.08], [-7.59, 2.63, 9.45], [-4.45, 0.69, 10.2], [-6.11, 1.72, 10.89], [-4.6, 0.77, 12.26], [-6.25, 1.82, 12.92], [-7.91, 2.84, 13.53], [-6.34, 1.87, 14.99], [-6.49, -0.08, 15.72], [-4.8, 0.91, 16.24], [-7.58, -1.49, 6.55], [-1.07, -3.47, 7.42], [-6.08, -2.43, 8.08], [-1.29, -3.33, 9.45], [-6.3, -2.29, 10.2], [0.18, -4.24, 10.89], [-6.46, -2.17, 12.27], [0.01, -4.12, 12.96], [-1.61, -3.13, 13.79], [-0.06, -4.09, 15.04], [-0.29, -6.14, 15.63], [-6.72, -2.04, 16.33], [-0.92, -1.49, 6.55], [-2.55, -0.49, 7.42], [-7.56, 0.55, 8.08], [-2.78, -0.35, 9.45], [-7.78, 0.69, 10.2], [-1.3, -1.26, 10.89], [0.21, -2.19, 12.26], [-1.46, -1.2, 12.95], [-3.1, -0.15, 13.61], [-1.47, -1.22, 15.01], [-1.62, -3.19, 16.08], [0.03, -1.99, 16.36], [-1.28, -7.46, 6.55], [-2.92, -6.45, 7.42], [0.22, -8.39, 8.08], [-3.14, -6.31, 9.45], [-0.0, -8.26, 10.2], [-1.67, -7.22, 10.89], [-0.15, -8.16, 12.27], [-1.83, -7.12, 12.92], [-3.47, -6.1, 13.7], [-1.99, -7.09, 14.98], [-3.04, -0.11, 15.69], [-0.32, -8.01, 16.25], [-6.1, -4.48, 6.55], [0.41, -6.45, 7.42], [-4.6, -5.41, 8.08], [0.19, -6.31, 9.45], [-4.82, -5.27, 10.2], [-6.48, -4.24, 10.89], [-4.94, -5.16, 12.27], [-6.6, -4.12, 12.92], [-0.12, -6.1, 13.57], [-6.65, -3.99, 14.98], [-6.86, -5.95, 15.58], [-5.35, -4.95, 16.55], [-2.8, -1.68, 29.29], [-3.79, -4.19, 28.48], [-5.33, -2.2, 27.86], [-6.32, -4.69, 26.8], [-3.78, -4.16, 25.87], [-5.33, -2.18, 25.05], [-6.28, -4.6, 24.06], [-3.72, -4.02, 23.15], [-5.26, -2.0, 22.32], [-6.23, -4.46, 21.28], [-3.71, -4.01, 20.49], [-5.22, -1.99, 19.65], [-6.24, -4.57, 18.42], [-3.67, -4.05, 18.06], [-2.24, -6.15, 29.29], [-4.35, 0.29, 28.48], [-4.78, -6.67, 27.86], [-6.88, -0.21, 26.8], [-4.34, 0.31, 25.87], [-4.77, -6.65, 25.05], [-6.84, -0.13, 24.06], [-4.27, 0.46, 23.15], [-4.71, -6.48, 22.31], [-6.79, 0.0, 21.32], [-4.22, 0.52, 20.46], [-4.71, -6.44, 19.63], [-6.8, 0.01, 18.69], [-4.37, 0.51, 17.96], [-6.87, -0.18, 29.29], [0.28, -5.68, 28.48], [-1.26, -3.69, 27.86], [-2.25, -6.18, 26.8], [0.29, -5.65, 25.87], [-1.26, -3.67, 25.05], [-2.21, -6.09, 24.06], [0.36, -5.51, 23.15], [-1.18, -3.51, 22.32], [-2.14, -5.96, 21.29], [0.38, -5.52, 20.44], [-1.19, -3.51, 19.64], [-2.04, -5.99, 18.44], [0.55, -5.28, 17.96], [-6.32, -4.66, 29.29], [-0.28, -1.2, 28.48], [-0.7, -8.16, 27.86], [-2.81, -1.7, 26.8], [-0.27, -1.18, 25.87], [-0.7, -8.14, 25.05], [-2.77, -1.62, 24.06], [-0.2, -1.03, 23.15], [-0.62, -7.97, 22.31], [-2.71, -1.5, 21.3], [-0.22, -0.97, 20.45], [-0.6, -7.95, 19.58], [-2.81, -1.53, 18.51], [-0.28, -1.11, 17.95]], "relaxed_positions_A": [[-2.77, -4.48, 6.55], [-4.4, -3.47, 7.42], [-1.27, -5.41, 8.08], [-4.62, -3.33, 9.45], [-1.49, -5.27, 10.2], [-3.15, -4.24, 10.89], [-1.7, -5.14, 12.26], [-3.36, -4.13, 13.03], [-5.01, -3.09, 13.72], [-3.45, -4.04, 15.1], [-3.73, -6.0, 15.9], [-1.98, -5.19, 16.53], [-4.25, -1.49, 6.55], [-5.88, -0.49, 7.42], [-2.75, -2.43, 8.08], [-6.11, -0.35, 9.45], [-2.97, -2.29, 10.2], [-4.63, -1.26, 10.89], [-3.19, -2.2, 12.28], [-4.87, -1.15, 12.95], [-6.5, -0.12, 13.66], [-4.94, -1.09, 15.05], [-5.11, -3.0, 15.9], [-3.33, -1.89, 16.54], [-5.73, 1.49, 6.55], [-7.36, 2.5, 7.42], [-4.23, 0.55, 8.08], [-7.59, 2.63, 9.45], [-4.45, 0.69, 10.2], [-6.11, 1.72, 10.89], [-4.66, 0.8, 12.26], [-6.31, 1.83, 12.95], [-7.97, 2.85, 13.54], [-6.45, 1.91, 15.04], [-6.63, -0.06, 15.76], [-4.92, 0.93, 16.29], [-7.58, -1.49, 6.55], [-1.07, -3.47, 7.42], [-6.08, -2.43, 8.08], [-1.29, -3.33, 9.45], [-6.3, -2.29, 10.2], [0.18, -4.24, 10.89], [-6.52, -2.16, 12.26], [-0.07, -4.09, 12.95], [-1.7, -3.09, 13.78], [-0.18, -4.04, 15.04], [-0.39, -6.05, 15.62], [-6.81, -2.0, 16.33], [-0.92, -1.49, 6.55], [-2.55, -0.49, 7.42], [-7.56, 0.55, 8.08], [-2.78, -0.35, 9.45], [-7.78, 0.69, 10.2], [-1.3, -1.26, 10.89], [0.16, -2.16, 12.26], [-1.54, -1.16, 12.95], [-3.19, -0.13, 13.6], [-1.6, -1.17, 15.01], [-1.77, -3.1, 16.03], [-0.07, -1.97, 16.44], [-1.28, -7.46, 6.55], [-2.92, -6.45, 7.42], [0.22, -8.39, 8.08], [-3.14, -6.31, 9.45], [-0.0, -8.26, 10.2], [-1.67, -7.22, 10.89], [-0.21, -8.14, 12.25], [-1.91, -7.09, 12.93], [-3.55, -6.09, 13.73], [-2.09, -7.01, 14.99], [-3.18, -0.05, 15.69], [-0.46, -7.95, 16.25], [-6.1, -4.48, 6.55], [0.41, -6.45, 7.42], [-4.6, -5.41, 8.08], [0.19, -6.31, 9.45], [-4.82, -5.27, 10.2], [-6.48, -4.24, 10.89], [-5.0, -5.15, 12.27], [-6.68, -4.1, 12.92], [-0.2, -6.06, 13.56], [-6.77, -3.98, 14.97], [-6.99, -5.92, 15.59], [-5.47, -4.94, 16.53], [-2.93, -1.79, 29.31], [-3.92, -4.3, 28.51], [-5.46, -2.31, 27.88], [-6.45, -4.8, 26.83], [-3.91, -4.27, 25.9], [-5.46, -2.29, 25.08], [-6.41, -4.72, 24.08], [-3.84, -4.13, 23.18], [-5.29, -1.99, 22.3], [-6.23, -4.34, 21.3], [-3.72, -3.88, 20.53], [-5.24, -1.87, 19.65], [-6.26, -4.49, 18.44], [-3.68, -3.91, 18.08], [-2.37, -6.26, 29.31], [-4.47, 0.18, 28.51], [-4.9, -6.78, 27.88], [-7.01, -0.33, 26.83], [-4.47, 0.2, 25.9], [-4.9, -6.76, 25.08], [-6.96, -0.24, 24.08], [-4.4, 0.34, 23.18], [-4.76, -6.44, 22.3], [-6.8, 0.09, 21.36], [-4.24, 0.64, 20.53], [-4.69, -6.28, 19.62], [-6.81, 0.12, 18.72], [-4.36, 0.64, 18.0], [-7.0, -0.3, 29.31], [0.16, -5.79, 28.51], [-1.39, -3.8, 27.88], [-2.38, -6.29, 26.83], [0.16, -5.76, 25.9], [-1.38, -3.78, 25.08], [-2.33, -6.21, 24.08], [0.23, -5.62, 23.18], [-1.26, -3.46, 22.3], [-2.14, -5.83, 21.29], [0.37, -5.4, 20.48], [-1.18, -3.38, 19.64], [-2.06, -5.87, 18.47], [0.51, -5.24, 17.97], [-6.44, -4.77, 29.31], [-0.4, -1.32, 28.51], [-0.83, -8.27, 27.88], [-2.94, -1.82, 26.83], [-0.4, -1.29, 25.9], [-0.83, -8.25, 25.08], [-2.89, -1.73, 24.08], [-0.33, -1.15, 23.18], [-0.67, -7.92, 22.29], [-2.72, -1.35, 21.3], [-0.22, -0.86, 20.53], [-0.6, -7.85, 19.57], [-2.82, -1.43, 18.53], [-0.32, -1.0, 17.97]], "largest_force_eV_per_A": 0.066}, "run_times": ["structure search with the learned potential PET-MAD and D3 (140 atoms): 272 s on 16 vCPUs (AMD EPYC).", "r²SCAN+rVV10 relaxation of a slab in our DFT code, 5 runs (56 to 140 atoms): 45 to 773 s each on 16 vCPUs (AMD EPYC, Intel Xeon).", "r²SCAN+rVV10 single point of a slab in our DFT code, 5 runs (56 to 140 atoms): 30 to 178 s each on 16 vCPUs (AMD EPYC, Intel Xeon)."]}